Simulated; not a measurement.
{"formula": "K2Fe4Cm2O11", "space_group": "Cmmm", "property": "relaxed structure and formation energy", "method": {"name": "r²SCAN+U (U = 2.5 eV on Fe)", "program": "dft", "known_error": "On oxides and halides with a U in our tests, it missed measured formation enthalpies by 0.03 eV per atom and volumes by 1% on average."}, "notes": ["DFT took every step of the relaxation. No distortion of lower symmetry was looked for, except any that an order of spins or orbitals brings, so the crystal may be unstable against one.", "The values with spin–orbit coupling rest on a further run, with no atom moved and the spins started along c. All the others leave it out. With Pa to Cm we haven't tested the coupling's effect on the formation energy against measurement, and it can differ much between functionals and between programs.", "The hull is built from a list of measured and predicted phases of these elements, in the same method. Most of those were relaxed by a learned potential and then loosely by DFT, which in a few left the potential's cell as it was.", "The energies of the metals with a U, and of O₂, F₂ and Cl₂, each have a shift that is fitted to measured formation enthalpies.", "The density takes Cm's mass number as 247.", "The states at the Fermi level are averaged over about 0.1 eV.", "A label such as Fe1 counts that element's sites, in the structure's order.", "Our list of phases has no other structure of this formula, so none was compared.", "Nearly all the compounds of Cm from which the hull is built are copies of like elements' compounds, so a missing competing phase is likelier than usual.", "Curium has no stable isotope, so this crystal is radioactive.", "r²SCAN+U can choose the wrong magnetic order, or give one to a crystal that really has none."], "caution": "Some of these results are doubtful; see the notes after them.", "structure": {"cell": {"a": 7.832, "b": 15.354, "c": 3.833}, "sites": [["K", "4e", 0.25, 0.25, 0], ["Fe", "4j", 0, 0.1294, 0.5], ["Fe", "4j", 0, 0.3714, 0.5], ["Cm", "4g", 0.2674, 0, 0], ["O", "2c", 0.5, 0, 0.5], ["O", "4i", 0, 0.0927, 0], ["O", "4i", 0, 0.3867, 0], ["O", "4j", 0, 0.2503, 0.5], ["O", "8q", 0.2366, 0.1017, 0.5]], "relaxed_in": "r²SCAN+U (U = 2.5 eV on Fe)", "before_relaxation": {"source": "a guess, made by putting other elements into another crystal's structure, with its cell estimated from like compounds, by learned potentials and a fit to DFT's volumes", "space_group": "Cmmm", "cell": {"a": 7.81, "b": 15.419, "c": 3.833}, "sites": [["K", "4e", 0.25, 0.25, 0], ["Fe", "4j", 0, 0.1324, 0.5], ["Fe", "4j", 0, 0.3743, 0.5], ["Cm", "4g", 0.2613, 0, 0], ["O", "2c", 0.5, 0, 0.5], ["O", "4i", 0, 0.089, 0], ["O", "4i", 0, 0.389, 0], ["O", "4j", 0, 0.2525, 0.5], ["O", "8q", 0.2379, 0.0971, 0.5]]}}, "values": {"formation_energy_eV_per_atom": -2.171, "energy_above_hull_meV_per_atom": 29, "band_gap_eV": 0.0, "states_at_fermi_level_per_eV_per_atom": 0.15, "unenhanced_sommerfeld_coefficient_mJ_per_K2_per_mol_of_atoms": 0.35, "density_g_per_cm3": 7.0, "volume_Å3_per_atom": 12.13, "magnetic_order": "antiferromagnetic", "kind_of_order_is_decided_in_this_method": false, "net_moment_μB_per_formula_unit": 0.0, "formation_energy_with_spin_orbit_eV_per_atom": -2.166, "band_gap_with_spin_orbit_eV": 0.0, "states_at_fermi_level_with_spin_orbit_per_eV_per_atom": 0.15, "dimensions_of_bonding": 3, "is_polar": false, "nearest_neighbours_Å": {"Fe–O": 1.86, "Cm–O": 2.48, "K–O": 2.74}, "neighbours": {"K": "12 O at 2.74 to 3.11 Å [KO₁₂ cuboctahedron]", "Fe1": "5 O (1 at 1.86, 2 at 1.90 and 2 at 2.00 Å) [FeO₅ square pyramid]", "Fe2": "6 O at 1.86 to 2.10 Å [FeO₆ octahedron, uneven bonds, angles 79 to 101°]", "Cm": "10 O at 2.48 to 2.64 Å", "O1": "2 Fe at 1.98 Å (180° apart) and 4 Cm at 2.64 Å", "O2, O3 and O5": "2 Fe at 1.90 to 2.10 Å (147 to 166° apart), 2 Cm at 2.48 to 2.53 Å and 2 K at 2.87 to 3.11 Å", "O4": "2 Fe at 1.86 Å (180° apart) and 4 K at 2.74 Å"}, "shortest_distances_of_other_pairs_Å": {"Fe–Cm": 3.3, "K–Fe": 3.31, "Cm–Cm": 3.64, "Fe–Fe": 3.72, "K–K": 3.83, "K–Cm": 3.84}, "lowest_mixture_of_other_formulas": [{"formula": "Fe5Cm3O12", "space_group": "Ia-3d", "share_of_atoms": 0.526, "formation_energy_eV_per_atom": -2.473, "structure_is_by_analogy": true}, {"formula": "KFeO2", "space_group": "Pbca", "share_of_atoms": 0.316, "formation_energy_eV_per_atom": -1.802, "structure_is_from": "the Materials Project"}, {"formula": "CmO2", "space_group": "Fm-3m", "share_of_atoms": 0.079, "formation_energy_eV_per_atom": -3.125}, {"formula": "KO2", "space_group": "Immm", "share_of_atoms": 0.079, "formation_energy_eV_per_atom": -1.043, "structure_is_by_analogy": true}], "energy_above_that_mixture_meV_per_atom": 29}, "notes_on_the_results": {"notes": ["Through its 5 O, Fe1 shares edges with 4 Cm, and corners with 5 Fe (Fe–O–Fe 147 to 180°). Through its 6 O, Fe2 shares faces with 4 Cm, and corners with 6 Fe (Fe–O–Fe 156 to 180°). Through its 10 O, Cm shares faces with 4 Fe and 3 Cm, edges with 4 Fe and 1 Cm, and corners with 2 Cm. That count leaves out K.", "The formation energy is relative to bcc K, Fe's fitted energy, antiferromagnetic distorted double hcp Cm and O₂'s fitted energy.", "The relaxed crystal is itself among the listed phases, one built by analogy with a form of K₂Ce₂Fe₄O₁₁.", "The magnetic order is undecided, since the lowest states are too close to rank with confidence.", "Occupations of the d shells' natural orbitals, out of 1 for each spin, with U = 2.5 eV on Fe: Fe1, majority 1.00, 0.99 × 2, 0.98, 0.89 and minority 0.30, 0.25, 0.16, 0.15, 0.12; Fe2, majority 1.00, 0.99 × 2, 0.97, 0.91 and minority 0.30, 0.22, 0.15, 0.14, 0.11.", "The electrons with a U may settle in several states, and this is the lowest that a search found in this cell.", "Its electrons could fill whole bands, but these overlap the next by at least 1.26 eV.", "The crystal comes out as a metal with its U, which suits insulators: a U favours moments, and an order of charges or orbitals that would open a gap can be missed."]}, "run_times": {"relaxation_and_ground_state": ["r²SCAN+U single point, 18 runs (spin-polarised): from 36 s to 2.3 min (both of those: 19 atoms, 84 k-points, light settings) on 4 vCPUs, summing to 17 min.", "r²SCAN+U single point, 39 runs (spin-polarised): from 18 s (38 atoms, 42 k-points, light settings) to 3.6 min (38 atoms, 200 k-points) on 16 vCPUs, summing to 37 min.", "r²SCAN+U search for the lowest filling of the orbitals, 2 runs (spin-polarised, light settings): 43 s (38 atoms, 8 k-points) and 51 s (19 atoms, 12 k-points) on 4 vCPUs.", "r²SCAN+U relaxation, 9 runs (spin-polarised): from 3.0 min (19 atoms, 160 k-points, 9 steps) to 8.9 min (38 atoms, 96 k-points, 10 steps) on 16 vCPUs, summing to 57 min.", "r²SCAN+U single point with band energies (38 atoms, 200 k-points, bands at 112 k-points, spin-polarised): 4.8 min on 16 vCPUs (Intel Xeon).", "r²SCAN+U single point with density of states (38 atoms, 42 k-points, 336-point k-mesh for the density of states, spin-polarised): 78 s on 16 vCPUs (Intel Xeon).", "r²SCAN+U+SOC single point with density of states (38 atoms, 42 k-points, 336-point k-mesh for the density of states): 9.1 min on 32 vCPUs (AMD EPYC).", "Together these used 33 vCPU-hours."]}}